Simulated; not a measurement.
{"formula": "CsInO", "space_group": "Cmce", "property": "Bader charges", "method": {"name": "r²SCAN+rVV10, with Bader's analysis of the density", "program": "our DFT code", "known_error": "In our tests on over 100 crystals, our DFT code's and VASP's mean charges of an element differed by 0.01 e in the median, and by about 0.3 e at most, in perchlorates, where our DFT code's match a calculation with all the electrons."}, "notes": ["A Bader charge is not an oxidation state: in a salt it's usually smaller, and in an alloy it also counts how the atoms share the space.", "Our own script averages the atoms' charges, and gives any maximum of the density on a bond between two like atoms of a non-metal or metalloid to those atoms.", "Electrons between the atoms, as in an electride, count as an atom's unless the density has a maximum there."], "caution": "The crystal's structure or ground state is in some doubt; see the notes after the results.", "structure": {"cell": {"a": 5.629, "b": 13.262, "c": 8.433}, "sites": [["Cs", "8f", 0, 0.1764, 0.0911], ["In", "8f", 0, 0.0448, 0.6714], ["O", "8f", 0, 0.1029, 0.4354]], "relaxed_in": "r²SCAN+rVV10", "starting_structure": "a calculated one from the Open Quantum Materials Database"}, "values": {"mean_charges_e": {"Cs": 0.77, "In": 0.56, "O": -1.33}, "mean_basin_volumes_Å3": {"Cs": 34.2, "In": 28.2, "O": 16.3}}, "ground_state": {"method": "r²SCAN+rVV10", "program": "our DFT code", "energy_above_hull_meV_per_atom": 0, "magnetic_order": "none"}, "notes_on_the_results": {"notes": ["The remaining notes are on the crystal's structure and ground state.", "Learned potentials relaxed some other structures of this formula and put them higher, and DFT didn't calculate them, so one may still be lower.", "The ground state's bands, in r²SCAN+rVV10, touch or overlap only slightly, and that functional can close a real gap."]}, "run_times": {"this_property": ["Our DFT code, r²SCAN+rVV10 single point with Bader charges (12 atoms, 300 k-points): 16 s on 16 vCPUs (Intel Xeon)."]}}